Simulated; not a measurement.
{"formula": "Ti2AsTe2", "space_group": "R-3m", "property": "plasma frequency and Fermi velocity", "method": {"name": "r²SCAN+rVV10", "program": "The DFT code and BoltzTraP2 26.3.1", "known_error": "In our tests on 28 metals, its plasma frequencies missed the measured ones by 13% in the median and were mostly too high, most of all in the magnets Fe and FeSn, at 1.7 and 2.6 times the measured."}, "notes": ["BoltzTraP2 interpolated the bands from 198 irreducible k-points. The sums over the Fermi surface are at 300 K, without spin–orbit coupling. The plasma frequency is Drude's, unscreened. All electrons are taken to have one mean free path λ, which isn't calculated. Correlations that make electrons heavier are left out."], "structure": {"cell": {"a": 3.713, "c": 28.931}, "sites": [["Ti", "6c", 0, 0, 0.3822], ["As", "3a", 0, 0, 0], ["Te", "6c", 0, 0, 0.2238]], "relaxed_in": "r²SCAN+rVV10", "starting_structure": "a calculated one, made by putting other elements into a structure from the Materials Project or the Crystallography Open Database and relaxing it with the learned potential PET-OMat"}, "values": {"plasma_frequency_eV": 3.18, "rms_fermi_velocity_1e5_m_per_s": 4.46, "resistivity_times_mean_free_path_1e-16_ohm_m2": 22.7, "lowest_plasma_frequency_eV": 1.76, "highest_plasma_frequency_eV": 3.68, "resistivity_times_mean_free_path_along_best_axis_1e-16_ohm_m2": 17.0, "resistivity_times_mean_free_path_along_worst_axis_1e-16_ohm_m2": 67.6}, "ground_state": {"method": "r²SCAN+rVV10", "program": "dft", "energy_above_hull_meV_per_atom": 0, "magnetic_order": "none"}, "notes_on_the_results": {"notes": ["The plasma frequency is 3.68 eV in the ab plane and 1.76 along c, with a root mean square of 3.18. On their own k-mesh, these sums have 0.45 states per eV and atom at the Fermi level.", "The resistivity times λ is 17.0 × 10⁻¹⁶ Ω m² in the ab plane and 67.6 along c, with a harmonic mean of 22.7."]}, "run_times": {"this_property": ["r²SCAN+rVV10 single point with band energies, 2 runs (5 atoms, 432 k-points): 14 s (bands at 80 k-points) and 19 s (bands at 198 k-points) on 4 vCPUs (AMD EPYC).", "r²SCAN+rVV10 single point with band energies (5 atoms, 432 k-points, bands at 320 k-points): 7 s on 16 vCPUs (AMD EPYC).", "BoltzTraP2, band interpolation and Boltzmann transport, 2 runs (5 atoms, 5 bands): 4 s (80 irreducible k-points) and 4 s (198 irreducible k-points) on 4 vCPUs (AMD EPYC).", "Together these used 4.6 vCPU-minutes."]}}